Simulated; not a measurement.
{"formula": "Ti2Cr4C3As3", "space_group": "C2/c", "property": "Bader charges", "method": {"name": "r²SCAN, with Bader's analysis of the density", "program": "our DFT code", "known_error": "In our tests on over 100 crystals, our DFT code's and VASP's mean charges of an element differed by 0.01 e in the median, and by about 0.3 e at most, in perchlorates, where our DFT code's match a calculation with all the electrons."}, "notes": ["A Bader charge is not an oxidation state: in a salt it's usually smaller, and in an alloy it also counts how the atoms share the space.", "Our own script averages the atoms' charges, and gives any maximum of the density on a bond between two like atoms of a non-metal or metalloid to those atoms.", "Electrons between the atoms, as in an electride, count as an atom's unless the density has a maximum there.", "The remaining notes are on the crystal's structure and ground state.", "r²SCAN puts the magnetic metals Cr, Fe and Co too low in energy beside many of their compounds, so one that has been made can seem unstable, most of all where that element is among its competing phases.", "r²SCAN can give a metal moments that are too large, or that the real one lacks, and can choose the wrong order."], "structure": {"cell": {"a": 9.466, "b": 5.454, "c": 11.808, "beta": 105.47}, "sites": [["Ti", "8f", 0.0499, 0.0831, 0.9001], ["Cr", "8f", 0.1132, 0.4164, 0.0899], ["Cr", "8f", 0.2201, 0.417, 0.4103], ["C", "4c", 0.25, 0.25, 0], ["C", "8f", 0.0837, 0.2511, 0.5], ["As", "4e", 0, 0.5647, 0.25], ["As", "8f", 0.1758, 0.0924, 0.25]], "relaxed_in": "r²SCAN", "starting_structure": "a calculated one from the Open Quantum Materials Database"}, "values": {"mean_charges_e": {"Ti": 1.63, "Cr": 1.15, "C": -1.7, "As": -0.93}, "mean_basin_volumes_Å3": {"Ti": 8.6, "Cr": 9.1, "C": 11.8, "As": 19.2}}, "ground_state": {"method": "r²SCAN", "program": "our DFT code", "energy_above_hull_meV_per_atom": 101, "magnetic_order": "antiferromagnetic"}, "run_times": {"this_property": ["Our DFT code, r²SCAN single point with Bader charges (24 atoms, 288 k-points, spin-polarised): 4.7 min on 16 vCPUs (Intel Xeon)."]}}